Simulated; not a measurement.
{"formula": "ScAlV2O6", "space_group": "P1", "property": "piezoelectric response", "method": {"name": "r²SCAN+U (U = 1 eV on V), from the Berry phases and stresses of strained cells, the Born charges and the vibrations at Γ, at 0 K, with those charges from Berry phases, and with the electronic permittivity in HSE06, in its magnetic order", "program": "dft", "known_error": "In our tests of r²SCAN on three crystals like wurtzite, d₃₃ was 2 to 20% from the measured one, and a soft crystal's coefficients, or those whose electrons' and atoms' parts largely cancel, can be much further off; none of those tests was on a magnet."}, "notes": ["Perturbation theory here doesn't take r²SCAN with spin, so the electronic permittivity, on which k² and g rest in part, is HSE06's. In our tests HSE06's electronic permittivity was 5% below the measured one in MnO, and 7 to 25% below PBEsol+U's in four oxides.", "The coefficients are the independent ones of one domain, in Voigt's notation, with x along a and y in the plane of a and b. e is for a held strain, and d for a free crystal. Both change sign in the inverted crystal.", "The remaining notes are on the crystal's structure and ground state.", "In our tests on oxides, the gap in r²SCAN with a U missed measured ones by 0.5 eV on average, and was about as often too wide as too narrow.", "r²SCAN+U can choose the wrong magnetic order, or give one to a crystal that really has none.", "With a U, an order of the d orbitals can distort a crystal far more than it really does."], "caution": "The crystal's structure or ground state is in some doubt; see the notes after the results.", "values": {"largest_longitudinal_e_C_per_m2": 1.42, "largest_longitudinal_d_pC_per_N": 6.6, "largest_shear_d_pC_per_N": 10.8, "size_of_hydrostatic_d_pC_per_N": 1.4, "largest_longitudinal_g_mV_m_per_N": 47.4, "largest_thickness_coupling_k2_percent": 4.3, "largest_shear_thickness_coupling_k2_percent": 6.0, "largest_clamped_film_e31f_C_per_m2": 1.36, "largest_harvesting_figure_GPa": 13.8, "e_C_per_m2": {"e11": 0.42, "e12": -0.4, "e13": -0.11, "e14": 0.36, "e15": 0.45, "e16": -0.35, "e21": -0.34, "e22": -0.22, "e23": -0.08, "e24": 0.82, "e25": 0.0, "e26": -0.58, "e31": 0.29, "e32": 0.11, "e33": -0.08, "e34": -0.27, "e35": -0.05, "e36": -0.09}, "d_pC_per_N": {"d11": 2.2, "d12": -1.9, "d13": -0.6, "d14": 4.2, "d15": 5.0, "d16": -3.4, "d21": -0.9, "d22": -0.3, "d23": -0.1, "d24": 8.7, "d25": 1.2, "d26": -4.9, "d31": 1.1, "d32": 0.0, "d33": -0.6, "d34": -3.1, "d35": -0.8, "d36": -1.1}}, "structure": {"cell": {"a": 5.037, "b": 5.049, "c": 5.399, "alpha": 63.01, "beta": 62.3, "gamma": 60.69}, "sites": [["Sc", "1a", 0, 0, 0], ["Al", "1a", 0.5159, 0.5048, 0.4778], ["V", "1a", 0.2099, 0.1982, 0.3827], ["V", "1a", 0.718, 0.703, 0.8681], ["O", "1a", 0.1291, 0.4219, 0.6693], ["O", "1a", 0.3244, 0.9002, 0.1849], ["O", "1a", 0.4289, 0.7839, 0.6702], ["O", "1a", 0.5937, 0.3142, 0.1909], ["O", "1a", 0.7968, 0.1314, 0.6624], ["O", "1a", 0.8997, 0.5985, 0.1836]], "relaxed_in": "r²SCAN+U (U = 1 eV on V)", "starting_structure": "a calculated one from the Alexandria database"}, "ground_state": {"method": "r²SCAN+U", "program": "dft", "energy_above_hull_meV_per_atom": 51, "magnetic_order": "ferromagnetic"}, "notes_on_the_results": {"notes": ["Elastic constants, with the atoms free and no field: C₁₁ = 365, C₁₂ = 175, C₁₃ = 142, C₂₂ = 360, C₂₃ = 142, C₃₃ = 335, C₄₄ = 91.2, C₅₅ = 98.5 and C₆₆ = 107 GPa, among others.", "The longitudinal e is largest in size along (x, y, z) = (−0.49, −0.75, 0.45), at +1.42 C/m². Of that, +0.05 comes from the electrons with the atoms held, and +1.37 from the atoms' shifts.", "A plate's most nearly longitudinal thickness vibration has a coupling k² of up to 4.3%, with the plate's normal along (x, y, z) = (−0.46, −0.73, 0.51). Along it, the static permittivity with the cell held is 14.4, and the stiffness against stretching is 339 GPa. A shear thickness vibration's k² is up to 6.0%, with the normal along (x, y, z) = (0.53, 0.85, 0.04). Its motion is along (x, y, z) = (−0.07, 0.04, 1.00), with an e of 0.87 C/m² in size and a stiffness at zero field of 85.9 GPa. The static permittivity along that normal is 15.7.", "In a film that its substrate holds in the plane, the transverse coefficient e₃₁,f, which is the charge on its faces for a stretch in the plane, is up to 1.36 C/m² in size, with the film's normal along (x, y, z) = (−0.45, −0.75, 0.49). With that normal, e₃₁,f is −1.36 C/m² for a stretch along (x, y, z) = (−0.25, 0.63, 0.74), against −0.66 for one across that. Of the −1.36, −0.16 comes from the electrons with the atoms held, and −1.20 from the atoms' shifts. The harvesting figure e₃₁,f²/ε is up to 13.8 GPa, with the normal along (x, y, z) = (−0.41, −0.75, 0.52), where e₃₁,f is 1.35 C/m² in size and the film's relative permittivity is 15.0.", "In size, the largest longitudinal d is 6.6 pC/N, along (x, y, z) = (−0.49, −0.72, 0.50). The largest voltage coefficient g of a plate with electrodes on its faces, which is d over the free crystal's permittivity, both along its normal, is 47.4 mV m/N, along (x, y, z) = (−0.46, −0.71, 0.53). The largest shear coefficient of any cut is 10.8 pC/N in size, with the field along (x, y, z) = (0.25, 0.97, 0.00), and the shear in a plane that contains the field. The hydrostatic coefficient, which is the polarisation that an equal pressure on all sides gives, is 1.4 pC/N in size.", "For comparison, the crystal was relaxed again and calculated wholly in PBEsol, with a U of 2.4 eV on V. Its volume there is 0.6% smaller. Its gap on the k-mesh is then 1.13 eV. That gives a largest longitudinal e of 1.37 C/m² and d of 7.3 pC/N. That relaxation, and any run in PBEsol with phonons or Berry phases, count in this record's times, but not in its values.", "The remaining notes are on the crystal's structure and ground state.", "The crystal's relaxation began in space group R3 with 10 atoms in the primitive cell, and didn't keep that symmetry."]}, "run_times": {"this_property": ["r²SCAN+U finite-difference Γ-point phonons with their ground state (10 atoms, 6×6×6 k-mesh, spin-polarised): 10 min on 16 vCPUs (AMD EPYC).", "r²SCAN+U single point with Berry-phase polarisation, 74 runs (10 atoms, spin-polarised): from 14 s (294 k-points) to 98 s (448 k-points) on 16 vCPUs, summing to 61 min.", "HSE06 single point (10 atoms, 100 k-points, spin-polarised): 7.4 min on 16 vCPUs (Intel Xeon).", "HSE06 DFPT permittivity and Born charges with their ground state (10 atoms, 100 k-points, further k-points of its own for the field's response, spin-polarised): 5.9 min on 32 vCPUs (Intel Xeon).", "PBEsol+U single point, 4 runs (20 atoms, spin-polarised): from 13 s (32 k-points, light settings) to 37 s (60 k-points) on 4 vCPUs (AMD EPYC), summing to 92 s.", "PBEsol+U single point, 2 runs (spin-polarised): 15 s (10 atoms, 448 k-points) and 38 s (20 atoms, 210 k-points) on 16 vCPUs (AMD EPYC).", "PBEsol+U search for the lowest filling of the orbitals, 2 runs (20 atoms, 18 k-points, spin-polarised, light settings): 19 s to 1.8 min each on 4 vCPUs (AMD EPYC).", "PBEsol+U relaxation (20 atoms, 60 k-points, spin-polarised, 7 steps): 34 s on 16 vCPUs (AMD EPYC).", "PBEsol+U single point with band energies, 3 runs (10 atoms, 448 k-points, spin-polarised): from 14 s (bands at 15 k-points) to 24 s (bands at 263 k-points) on 16 vCPUs (AMD EPYC), summing to 55 s.", "PBEsol+U DFPT Γ-point phonons, permittivity and Born charges with their ground state (10 atoms, 6×6×6 k-mesh, further k-points of its own for the field's response, spin-polarised): 5.9 min on 16 vCPUs (Intel Xeon).", "PBEsol+U single point with Berry-phase polarisation, 13 runs (10 atoms, 294 k-points, spin-polarised): 10 to 36 s each on 16 vCPUs, summing to 4.8 min.", "Together these used 28 vCPU-hours."]}}